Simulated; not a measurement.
{"formula": "As3P", "space_group": "Cmcm", "property": "optical response and colour of a metal", "method": {"name": "r²SCAN", "program": "dft", "known_error": "In our tests on 21 metals, its reflectance near 633 nm missed the measured one by 4 percentage points in the median, but by 19 to 28 in copper, TiN and AuAl₂, and in an earlier test by 38 in VN."}, "notes": ["The spectrum is that of independent particles, without local fields or spin–orbit coupling. The free electrons' damping isn't calculated, but taken as 0.1 eV. The transitions between bands are smeared by 0.1 eV, and their lifetimes, which would smooth peaks and dips, are left out.", "The lowest plasmon is taken as the first energy at which ε₁ rises through zero with an ε₂ under 2, or under 5 if that zero is sharp. The strongest peak of energy loss can lie far higher. Over 8 eV ε₁ often grazes zero, so the plasmon can be many eV wide, and another zero could have counted. Its energy hasn't been tested against measurement."], "values": {"unscreened_plasma_energy_of_free_electrons_eV": 2.83, "least_unscreened_plasma_energy_over_polarisations_eV": 1.67, "polarisation_of_plasmon_and_onset": "along c", "lowest_plasmon_eV": 18.97, "interband_onset_eV": null, "reflectance_percent": {"450 nm": 59, "550 nm": 56, "633 nm": 55, "650 nm": 55}, "permittivity_at_633_nm": {"ε1": 6.3, "ε2": 22}, "interband_ε2": {"0.5 eV": 61, "0.75 eV": 44, "1 eV": 34, "1.25 eV": 29, "1.5 eV": 26, "2 eV": 22, "3 eV": 20, "5 eV": 10}, "colour_CIELAB": {"L*": 80, "a*": -1, "b*": -2, "C*": 2}, "sunlight_absorbed_by_an_opaque_piece_percent": 44, "daylight_through_a_10_nm_film_percent": 17, "width_of_hyperbolic_range_eV": 0.07, "absorption_of_a_small_sphere_in_water_um2_per_um3": {"400 to 700 nm": 6.6, "700 to 1350 nm": 2.6}, "mean_interband_ε2_from_800_to_2500_nm": 37}, "structure": {"cell": {"a": 7.184, "b": 8.588, "c": 5.42}, "sites": [["As", "4c", 0, 0.2275, 0.25], ["As", "8g", 0.2455, 0.5334, 0.25], ["P", "4c", 0, 0.7144, 0.25]], "relaxed_in": "r²SCAN", "starting_structure": "a calculated one from the Alexandria database"}, "ground_state": {"method": "r²SCAN", "program": "dft", "energy_above_hull_meV_per_atom": null, "magnetic_order": "none"}, "notes_on_the_results": {"notes": ["A reflectance is a flat surface's at normal incidence, and the colour is that of its mirror reflection in daylight. They and ε are means over polarisations. The film is free-standing, and the sunlight is AM1.5G. The sphere is far smaller than the wavelength, and a value for a range is a mean over photon energy.", "The crystal is so anisotropic that the film is calculated from the whole tensor of ε, and not from its mean. The film's value is the daylight that passes through flat grains which are much wider than the wavelength, averaged over all their orientations, for unpolarised light that falls face on. A single crystal 10 nm thick would pass 14 to 23%, depending on its orientation. A film whose grains are far smaller than its thickness would pass 16%, by Bruggeman's effective medium. We haven't tested either model of the grains against a measured film, and grains of a size between them can give a value outside both.", "The free electrons' plasma energy is 2.83 eV (1.8 along a, 1.7 along b and 4.3 along c). The plasmon is given for light polarised along c, where the crystal conducts best. With the transitions between bands, the lowest plasmon lies at 18.97 eV, where that polarisation's ε₁ rises through zero and ε₂, with the free electrons' part, is 0.20.", "For light polarised along c, the ε₂ of the transitions between bands is already over 1 at 0.3 eV, the lowest energy that is looked at, so no onset is given. A clear window, in which it stays under 1 just above the plasmon, is looked for only where the plasmon lies under 5 eV.", "At 633 nm, by axis, ε is 22 + 13i along a, 16 + 14i along b and −19 + 39i along c. Depending on the polarisation, it reflects 47% along a, 44% along b and 73% along c, a contrast of 29 points.", "The absorption of a small sphere of it in water has no strong, clear peak between 0.5 and 5 eV, but rises to 62 μm² per μm³ by 5 eV. The sphere's plasmon needs ε₁ near −3.5 and a small ε₂.", "From 2.53 eV to 2.60 eV the crystal is hyperbolic: ε₁ is negative for one polarisation and positive for another, and in both larger in size than ε₂. The loss matters least at 2.55 eV, where ε is 19 + 25i along a, 16 + 16i along b and −23 + 22i along c. Its lower end is set by the negative ε₁, and just beyond it ε is −23 + 23i along c. Its upper end is set by the positive ε₁, and just beyond it ε is 16 + 16i along b."]}, "run_times": {"this_property": ["r²SCAN single point with independent-particle optics (8 atoms, 360 k-points, 180-point k-mesh for the optics, 100 bands, k·p interpolation between the k-points): 83 s on 4 vCPUs (AMD EPYC)."]}}